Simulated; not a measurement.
{"formula": "Pd6As2Se", "space_group": "C2/m", "property": "relaxed structure and formation energy", "method": {"name": "r²SCAN", "program": "dft", "known_error": "On compounds other than oxides and halides in our tests, it missed measured formation enthalpies by 0.06 eV per atom and volumes by 1.6% on average. Its competing phases and elements may have used any of our builds. Put on one zero, their energies agreed within 0.13 meV per atom in nine of ten, but about one magnetic run in fifty ended in another state."}, "notes": ["A learned potential took the relaxation's first steps, and DFT finished it. No distortion of lower symmetry was looked for, except any that an order of spins or orbitals brings, so the crystal may be unstable against one.", "The hull is built from a list of measured and predicted phases of these elements, in the same method. Most of those were relaxed by a learned potential and then loosely by DFT, which in a few left the potential's cell as it was.", "In our tests the cohesive energies of 22 transition metals missed by 0.4 eV per atom on average, and a compound carries its elements' errors in proportion.", "The states at the Fermi level are averaged over about 0.1 eV.", "A label such as Pd1 counts that element's sites, in the structure's order.", "Our list of phases has no other structure of this formula, so none was compared."], "structure": {"cell": {"a": 8.651, "b": 3.748, "c": 9.059, "beta": 94.03}, "sites": [["Pd", "4i", 0.0348, 0, 0.2968], ["Pd", "4i", 0.3083, 0, 0.123], ["Pd", "4i", 0.3518, 0, 0.4454], ["As", "4i", 0.2666, 0, 0.7078], ["Se", "2a", 0, 0, 0]], "relaxed_in": "r²SCAN", "before_relaxation": {"source": "a calculated one from the Alexandria database", "space_group": "C2/m", "cell": {"a": 8.71, "b": 3.796, "c": 9.08, "beta": 94.54}, "sites": [["Pd", "4i", 0.0342, 0, 0.2983], ["Pd", "4i", 0.3074, 0, 0.1196], ["Pd", "4i", 0.3511, 0, 0.4447], ["As", "4i", 0.2688, 0, 0.7103], ["Se", "2a", 0, 0, 0]]}}, "values": {"formation_energy_eV_per_atom": -0.29, "energy_above_hull_meV_per_atom": 90, "cohesive_energy_eV_per_atom": 3.94, "band_gap_eV": 0.0, "states_at_fermi_level_per_eV_per_atom": 0.44, "unenhanced_sommerfeld_coefficient_mJ_per_K2_per_mol_of_atoms": 1.04, "density_g_per_cm3": 9.83, "volume_Å3_per_atom": 16.28, "magnetic_order": "none", "dimensions_of_bonding": 3, "is_polar": false, "nearest_neighbours_Å": {"Pd–As": 2.51, "Pd–Se": 2.68}, "neighbours": {"Pd1": "3 As (2 at 2.54 and 1 at 2.61 Å), 1 Se at 2.68 Å and 8 Pd at 2.85 to 3.10 Å", "Pd2": "2 As at 2.53 Å, 3 Se (2 at 2.79 and 1 at 2.82 Å) and 6 Pd at 2.92 to 3.07 Å", "Pd3": "3 As (2 at 2.51 and 1 at 2.54 Å) and 9 Pd at 2.68 to 3.10 Å", "As": "8 Pd at 2.51 to 2.61 Å", "Se": "8 Pd (2 at 2.68, 4 at 2.79 and 2 at 2.82 Å)"}, "lowest_mixture_of_other_formulas": [{"formula": "Pd5As2", "space_group": "P6_3", "share_of_atoms": 0.778, "formation_energy_eV_per_atom": -0.376, "structure_is_by_analogy": true}, {"formula": "PdSe", "space_group": "P4_2/m", "share_of_atoms": 0.222, "formation_energy_eV_per_atom": -0.389, "structure_is_from": "the Materials Project"}], "energy_above_that_mixture_meV_per_atom": 90}, "notes_on_the_results": {"notes": ["Through its 3 As and 1 Se, Pd1 shares a face with 1 Pd, edges with 3 Pd, and corners with 19 Pd (Pd–As/Se–Pd 68 to 180°). Through its 2 As and 3 Se, Pd2 shares a face with 1 Pd, edges with 8 Pd, and corners with 16 Pd (Pd–Se/As–Pd 112 to 180°). Through its 3 As, Pd3 shares edges with 4 Pd, and corners with 13 Pd (Pd–As–Pd 68 to 142°).", "The formation energy is relative to fcc Pd (ferromagnetic in r²SCAN, unlike the real metal; the moments lower that metal by about 10 meV per Pd atom), black As (not its usual form) and trigonal Se.", "No lower state came from starting with parallel spins."]}, "run_times": {"relaxation_and_ground_state": ["The learned potential PET-MAD, first guess at the structure, which DFT may not use (9 atoms): 12 s on 4 vCPUs (Intel Xeon).", "r²SCAN single point, 2 runs (9 atoms): 11 s (240 k-points, light settings) and 16 s (72 k-points, spin-polarised) on 4 vCPUs (AMD EPYC).", "r²SCAN single point, 3 runs (9 atoms): from 8 s (240 k-points, spin-polarised, light settings) to 16 s (648 k-points) on 16 vCPUs (AMD EPYC), summing to 33 s.", "r²SCAN relaxation (9 atoms, 288 k-points, 6 steps): 20 s on 16 vCPUs (AMD EPYC).", "r²SCAN single point with band energies (9 atoms, 384 k-points, bands at 390 k-points): 19 s on 16 vCPUs (Intel Xeon).", "Together these used 22 vCPU-minutes."]}}